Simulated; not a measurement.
{"formula": "Sr2RhBiN", "space_group": "P4/mmm", "property": "Bader charges", "method": {"name": "r²SCAN+rVV10, with Bader's analysis of the density", "program": "our DFT code", "known_error": "In our tests on over 100 crystals, our DFT code's and VASP's mean charges of an element differed by 0.01 e in the median, and by about 0.3 e at most, in perchlorates, where our DFT code's match a calculation with all the electrons."}, "notes": ["A Bader charge is not an oxidation state: in a salt it's usually smaller, and in an alloy it also counts how the atoms share the space.", "Our own script averages the atoms' charges, and gives any maximum of the density on a bond between two like atoms of a non-metal or metalloid to those atoms.", "Electrons between the atoms, as in an electride, count as an atom's unless the density has a maximum there.", "The values leave out spin–orbit coupling."], "caution": "The crystal's structure or ground state is in some doubt; see the notes after the results.", "structure": {"cell": {"a": 5.687, "c": 3.75}, "sites": [["Sr", "2e", 0, 0.5, 0.5], ["Rh", "1a", 0, 0, 0], ["Bi", "1c", 0.5, 0.5, 0], ["N", "1b", 0, 0, 0.5]], "relaxed_in": "r²SCAN+rVV10", "starting_structure": "a calculated one from the Alexandria database"}, "values": {"mean_charges_e": {"Sr": 1.39, "Rh": -0.16, "Bi": -1.33, "N": -1.29}, "mean_basin_volumes_Å3": {"Sr": 19.2, "Rh": 25.6, "Bi": 43.0, "N": 14.3}}, "ground_state": {"method": "r²SCAN+rVV10", "program": "our DFT code", "energy_above_hull_meV_per_atom": 69, "magnetic_order": "antiferromagnetic", "kind_of_order_is_decided_in_this_method": false}, "notes_on_the_results": {"notes": ["The remaining notes are on the crystal's structure and ground state.", "The magnetic order is undecided, since the lowest states are too close to rank with confidence. Only some starts reach its moments, and DFT often gives such a metal moments that the real one lacks, so this one's may not be real."]}, "run_times": {"this_property": ["Our DFT code, r²SCAN+rVV10 single point with Bader charges (10 atoms, 512 k-points, spin-polarised): 31 s on 16 vCPUs (AMD EPYC)."]}}